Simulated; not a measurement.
{"formula": "NpSiH", "space_group": "Cmcm", "property": "optical response and colour of a metal", "method": {"name": "r²SCAN", "program": "dft", "known_error": "In our tests on 21 metals, its reflectance near 633 nm missed the measured one by 4 percentage points in the median, but by 19 to 28 in copper, TiN and AuAl₂, and in an earlier test by 38 in VN."}, "notes": ["The spectrum is that of independent particles, without local fields or spin–orbit coupling. The free electrons' damping isn't calculated, but taken as 0.1 eV. The transitions between bands are smeared by 0.1 eV, and their lifetimes, which would smooth peaks and dips, are left out.", "A reflectance is a flat surface's at normal incidence, and the colour is that of its mirror reflection in daylight. They and ε are means over polarisations. The film is free-standing and has that mean ε, and the sunlight is AM1.5G. The sphere is far smaller than the wavelength, and a value for a range is a mean over photon energy. The dip is the lowest clear local minimum from 390 to 750 nm, and its place is only rough.", "These are the figures of the magnetic order that is given, and can change much with that order. The plasma energy and colour can be far off if the moments are false. Correlation, which makes the electrons of a narrow f band heavier, is left out, so the real plasma energies are probably lower. r²SCAN misplaces the f levels of Np, so the transitions from or to them are unreliable.", "The lowest plasmon is taken as the first energy at which ε₁ rises through zero with an ε₂ under 2, or under 5 if that zero is sharp. The strongest peak of energy loss can lie far higher. Over 8 eV ε₁ often grazes zero, so the plasmon can be many eV wide, and another zero could have counted. Its energy hasn't been tested against measurement.", "The remaining notes are on the crystal's structure and ground state.", "A partly filled 5f shell has several states in r²SCAN, and a calculation can end in one that is up to 0.1 eV per atom above the lowest, with another gap and another ranking of the magnetic orders. In our tests, r²SCAN's volumes for metals with moments on uranium, plutonium or americium ran from 6% too small to 15% too large.", "The ground state's moments on neptunium are the spins alone, without the orbital moments that spin–orbit coupling brings. The real moments on neptunium, and their order, may be quite different, and in many such metals they vanish.", "DFT can miss strong correlation in the 5f bands of neptunium, so the real states at the Fermi level may be quite different.", "r²SCAN can give a metal moments that are too large, or that the real one lacks, and can choose the wrong order."], "caution": "The crystal's structure or ground state is in some doubt; see the notes after the results.", "values": {"unscreened_plasma_energy_of_free_electrons_eV": 2.35, "least_unscreened_plasma_energy_over_polarisations_eV": 1.87, "polarisation_of_plasmon_and_onset": "along c", "lowest_plasmon_eV": 15.8, "interband_onset_eV": null, "reflectance_percent": {"450 nm": 41, "550 nm": 42, "633 nm": 46, "650 nm": 46}, "permittivity_at_633_nm": {"ε1": 4.5, "ε2": 15}, "dip_in_reflectance": {"wavelength_nm": 480, "reflectance_percent": 41}, "interband_ε2": {"0.5 eV": 48, "0.75 eV": 35, "1 eV": 27, "1.25 eV": 21, "1.5 eV": 18, "2 eV": 15, "3 eV": 14, "5 eV": 8.2}, "colour_CIELAB": {"L*": 71, "a*": 3, "b*": 1, "C*": 3}, "sunlight_absorbed_by_an_opaque_piece_percent": 51, "daylight_through_a_10_nm_film_percent": 32, "width_of_hyperbolic_range_eV": 0.0, "absorption_of_a_small_sphere_in_water_um2_per_um3": {"400 to 700 nm": 13, "700 to 1350 nm": 5.8}, "mean_interband_ε2_from_800_to_2500_nm": 28}, "structure": {"cell": {"a": 4.137, "b": 11.295, "c": 3.965}, "sites": [["Np", "4c", 0, 0.1511, 0.25], ["Si", "4c", 0, 0.4406, 0.25], ["H", "4c", 0, 0.7443, 0.25]], "relaxed_in": "r²SCAN", "starting_structure": "a calculated one from the Alexandria database"}, "ground_state": {"method": "r²SCAN", "program": "dft", "energy_above_hull_meV_per_atom": 0, "magnetic_order": "ferromagnetic", "kind_of_order_is_decided_in_this_method": false}, "notes_on_the_results": {"notes": ["The free electrons' plasma energy is 2.35 eV (2.2 along a, 1.9 along b and 2.9 along c). The plasmon is given for light polarised along c, where the crystal conducts best. That polarisation's ε₁ first rises through zero at 0.28 eV, but with an ε₂ of 103 that is too damped to count as a plasmon. The lowest zero that is sharp, or has little loss, is the plasmon at 15.80 eV.", "For light polarised along c, the ε₂ of the transitions between bands is already over 1 at 0.3 eV, the lowest energy that is looked at, so no onset is given. A clear window, in which it stays under 1 just above the plasmon, is looked for only where the plasmon lies under 5 eV.", "At 633 nm, depending on the polarisation, it reflects 42% along a, 47% along b and 49% along c, a contrast of 7 points.", "The absorption of a small sphere of it in water has no strong, clear peak between 0.5 and 5 eV, but rises to 57 μm² per μm³ by 5 eV. The sphere's plasmon needs ε₁ near −3.5 and a small ε₂.", "From 3.68 eV to 5.19 eV, ε₁ is negative for one polarisation and positive for another, and that is the widest of several such stretches. But to count as hyperbolic it has to be larger in size than ε₂ in both, and no such range is 0.05 eV wide. Within that stretch it comes nearest at 4.19 eV, where ε is 2.7 + 10i along a, 0.03 + 14i along b and −3.6 + 13i along c.", "The remaining notes are on the crystal's structure and ground state.", "The magnetic order is undecided, since the lowest states are too close to rank with confidence.", "Spin–orbit coupling takes the ground state's density of states at the Fermi level from 0.22 to 0.27 per eV per atom."]}, "run_times": {"this_property": ["r²SCAN single point with independent-particle optics (6 atoms, 1,152 k-points, 53 empty bands, k·p interpolation between the k-points, spin-polarised): 12 min on 16 vCPUs (Intel Xeon)."]}}